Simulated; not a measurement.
{"formula": "RbBH4", "space_group": "F-43m", "property": "relaxed structure and ground state", "method": {"name": "MS2", "program": "VASP 6.6.1", "in_general": "The crystal is relaxed with density functional theory in VASP, a plane-wave PAW code, using MS2, a meta-GGA functional, with spin. DFT starts from a learned potential's guess (PET-MAD or PET-OMat) where that lies near the starting structure, and from the starting structure too where the guess goes far. A few collinear magnetic orders are tried wherever a moment survives, and the relaxation keeps the starting symmetry unless such an order lowers it. All this is at 0 K, for perfectly ordered crystals, without zero-point energy, spin–orbit coupling, a Hubbard U or long-range dispersion forces. VASP gives the energies, forces and stresses, and our own optimiser moves the atoms and the cell, with the stress corrected for the finite cutoff. In our tests, runs on one structure settled in states up to 0.17 eV per atom apart, and volumes were up to 8% too small.", "caveats": ["At room temperature it is cubic, with its BH₄ ions oriented at random. This is an ordered cubic model, in which they all have the same orientation."]}, "values": {"volume_Å3_per_atom": 13.78, "density_g_per_cm3": 2.01, "formation_energy_eV_per_atom": -0.478, "band_gap_eV": 6.61, "least_direct_gap_eV": 6.71, "magnetic_order": "none"}, "structure": {"cell": {"a": 6.915}, "sites": [["Rb", "4a", 0, 0, 0], ["B", "4b", 0.5, 0.5, 0.5], ["H", "16e", 0.3977, 0.3977, 0.3977]], "relaxed_in": "MS2", "starting_structure": "a calculated one from the Materials Project", "before_relaxation": {"space_group": "F-43m", "cell": {"a": 6.906}, "sites": [["Rb", "4a", 0, 0, 0], ["B", "4b", 0.5, 0.5, 0.5], ["H", "16e", 0.3976, 0.3976, 0.3976]]}}, "notes_on_the_results": {"notes": ["Relaxed RbBH₄: space group F-43m, 6 atoms in the primitive cell, 13.78 Å³ per atom, 2.01 g/cm³", "Neighbours: Rb has 12 H at 2.93 Å. B has 4 H at 1.23 Å. H has 1 B at 1.23 Å and 3 Rb at 2.93 Å.", "Formation energy: −0.478 eV per atom, from bcc Rb (space group Im-3m), α-rhombohedral B (space group R-3m) and H₂ molecules.", "Magnetism: no moments survive from a start with parallel spins.", "Band gap (MS2): 6.61 eV, indirect, from Γ to X. The least direct gap is 6.71 eV, at X."]}, "run_times": {"this_calculation": ["The learned potential PET-MAD, first guess at the structure, which DFT may not use (6 atoms): 17 s on 4 vCPUs (Intel Xeon).", "VASP, MS2 single point, 2 runs (6 atoms): 29 s (6×6×6 k-mesh) and 30 s (4×4×4 k-mesh, spin-polarised, light settings) on 4 vCPUs.", "The learned potential PET-OMat, finite-difference Hessian to precondition DFT's relaxation (6 atoms): 7 s on 4 vCPUs (Intel Xeon).", "VASP, MS2 relaxation (6 atoms, 4×4×4 k-mesh, 3 steps): 68 s on 4 vCPUs (AMD EPYC).", "VASP, MS2 single point with band energies (6 atoms, 5×5×5 k-mesh, bands at 65 k-points): 79 s on 4 vCPUs (AMD EPYC).", "Together these used 15 vCPU-minutes."]}}